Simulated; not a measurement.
{"formula": "Ba3Sc2ZrO9", "space_group": "P-3m1", "property": "plasma frequency and Fermi velocity", "method": {"name": "r²SCAN", "program": "The DFT code and BoltzTraP2 26.3.1", "known_error": "In our tests on 28 metals, its plasma frequencies missed the measured ones by 13% in the median and were mostly too high, most of all in the magnets Fe and FeSn, at 1.7 and 2.6 times the measured."}, "notes": ["BoltzTraP2 interpolated the bands from 306 irreducible k-points. The sums over the Fermi surface are at 300 K, without spin–orbit coupling. The plasma frequency is Drude's, unscreened. All electrons are taken to have one mean free path λ, which isn't calculated. Correlations that make electrons heavier are left out.", "These are the figures of the magnetic order that is given, and can change much with that order.", "The remaining notes are on the crystal's structure and ground state.", "Without a U, r²SCAN can turn an insulating oxide or halide with moments into a metal.", "r²SCAN can give a metal moments that are too large, or that the real one lacks, and can choose the wrong order."], "structure": {"cell": {"a": 5.922, "c": 7.27}, "sites": [["Ba", "1a", 0, 0, 0], ["Ba", "2d", "1/3", "2/3", 0.33], ["Sc", "2d", "1/3", "2/3", 0.83], ["Zr", "1b", 0, 0, 0.5], ["O", "3e", 0.5, 0, 0], ["O", "6i", 0.1661, 0.8339, 0.6666]], "relaxed_in": "r²SCAN", "starting_structure": "a calculated one from the Alexandria database"}, "values": {"plasma_frequency_eV": 1.75, "rms_fermi_velocity_1e5_m_per_s": 1.88, "resistivity_times_mean_free_path_1e-16_ohm_m2": 32.3, "lowest_plasma_frequency_eV": 1.36, "highest_plasma_frequency_eV": 1.91, "resistivity_times_mean_free_path_along_best_axis_1e-16_ohm_m2": 27.7, "resistivity_times_mean_free_path_along_worst_axis_1e-16_ohm_m2": 48.7, "spin_polarisation_of_current_percent": -100}, "ground_state": {"method": "r²SCAN", "program": "dft", "energy_above_hull_meV_per_atom": 67, "magnetic_order": "ferromagnetic"}, "notes_on_the_results": {"notes": ["The plasma frequency is 1.91 eV in the ab plane and 1.36 along c, with a root mean square of 1.75.", "The resistivity times λ is 27.7 × 10⁻¹⁶ Ω m² in the ab plane and 48.7 along c, with a harmonic mean of 32.3.", "The mean plasma frequency is 0.01 eV for the majority spin and 1.75 eV for the minority spin, which add in squares. In these sums the two spins have 0.00 and 0.49 states per eV and atom. With one relaxation time, the current's spin polarisation is 100%, in favour of the minority spin.", "The remaining notes are on the crystal's structure and ground state.", "The ground state's Fermi level lies about 0.4 eV below a gap of about 4.1 eV, with 2 holes between them for every 15 atoms."]}, "run_times": {"this_property": ["r²SCAN single point with band energies, 5 runs (15 atoms, 486 k-points, spin-polarised): from 20 s (bands at 55 k-points) to 71 s (bands at 320 k-points) on 16 vCPUs (AMD EPYC), summing to 3.5 min.", "BoltzTraP2, band interpolation and Boltzmann transport, 3 runs (15 atoms, 15 bands): from 5 s (55 irreducible k-points) to 7 s (306 irreducible k-points) on 4 vCPUs (AMD EPYC), summing to 17 s.", "Together these used 57 vCPU-minutes."]}}